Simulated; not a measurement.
{"series": "Interstitial H, in a stack of monoclinic HfO₂(010) between Pt(111) electrodes, by its depth", "what_changes": "its depth", "about": "These values are gathered from the members' own records, and the series may have further members that aren't given here. A pair of members is compared in the methods that have both. The methods disagree on it if two put it in opposite orders, each by more than any stated margin, and it's otherwise too close to tell if one is within that margin. Signs are counted likewise. A percentage is null where the mean size is within the margin. Agreement between methods doesn't show that they're right.", "quantities": [{"quantity": "the formation energy at the electrode's Fermi level, with atoms from their elements, in eV", "methods_and_checks": ["Plane-wave PAW DFT, with waves that fade out about a cutoff of 510 eV and end at 561, a shifted 2×2×1 k-mesh and 0.2 eV of Gaussian smearing, extrapolated to none. The meta-GGA r²SCAN relaxed all the atoms, and so did the screened hybrid HSE06 for a defect that was put over 3.5 Å into the oxide. The other values, with the meta-GGA LAK's and the GGA PBEsol's, are single points on r²SCAN's structures. Each functional's last run had a search for lower electronic states, and a free spin unless a note says otherwise. A hybrid gives the oxide the widest gap of these, and is the least suited to the metal. Against 10 measured barriers for electrons, in stacks with stoichiometric interfaces, HSE06 was 1.34 eV off on average (42% of their size), mostly too low. That failed our check, as it did no better between like cases than predicting no change. Against 8 measured barriers for electrons, in stacks with oxidised interfaces, HSE06 was 0.80 eV off on average (25% of their size), mostly too low. That failed our check, as it did no better between like cases than predicting no change. A defect's shift of the barrier had the measured sign in 9 of 9 cases in HSE06, as a median over sites, though 7 of those medians were under 0.1 eV. No formation energy or size of a shift was checked. The cell is neutral, so any charge on the defect comes from the electrodes, whose Fermi level sets it. Every value is for this cell's 9.4 × 10¹³ defects per cm², with no correction to a lone defect. Inside the oxide that density favours smaller charges, lowers a positive defect's levels and raises a negative one's. No value has vibrations or temperature."], "members": [{"member": "3.8 Å inside the electrode from interface 1", "note": "It's only metastable here: a relaxation in which the atom left this region gave a lower formation energy, of about 0.21 eV in r²SCAN. With a free spin HSE06 makes a false magnet of this electrode (0.34 μB on its average atom), so its values here have no spin. With a free spin LAK makes a false magnet of this electrode (0.29 μB on its average atom), so its values here have no spin.", "HSE06": 0.18, "LAK": 0.51, "r²SCAN": 0.38, "PBEsol": 0.23}, {"member": "1.7 Å from the electrode's outer plane at interface 1", "note": "With a free spin HSE06 makes a false magnet of this electrode (0.34 μB on its average atom), so its values here have no spin. With a free spin LAK makes a false magnet of this electrode (0.29 μB on its average atom), so its values here have no spin.", "HSE06": -0.36, "LAK": -0.14, "r²SCAN": -0.3, "PBEsol": -0.4}, {"member": "8.8 Å from the electrode's outer plane at interface 2, in the monoclinic HfO₂", "note": "Its charge state is +1 in HSE06, LAK and r²SCAN. With a free spin HSE06 makes a false magnet of this electrode (0.34 μB on its average atom), so its values here have no spin. With a free spin LAK makes a false magnet of this electrode (0.29 μB on its average atom), so its values here have no spin.", "HSE06": 0.54, "LAK": 0.67, "r²SCAN": 0.65}], "agreement": {"margin": 0.05, "all methods": {"on_each_member's_sign": {"agree": 3, "disagree": 0}, "on_each_pair's_order": {"agree": 3, "disagree": 0}}, "LAK against HSE06": {"on_each_member's_sign": {"agree": 3, "disagree": 0}, "on_each_pair's_order": {"agree": 3, "disagree": 0}, "mean_difference": 0.227, "mean_absolute_difference_as_percent_of_the_mean_size": 63.0, "mean_absolute_difference_in_changes_between_members_as_percent_of_their_mean_size": 22.2}, "r²SCAN against HSE06": {"on_each_member's_sign": {"agree": 3, "disagree": 0}, "on_each_pair's_order": {"agree": 3, "disagree": 0}, "mean_difference": 0.123, "mean_absolute_difference_as_percent_of_the_mean_size": 34.3, "mean_absolute_difference_in_changes_between_members_as_percent_of_their_mean_size": 15.6}, "PBEsol against HSE06": {"on_each_member's_sign": {"agree": 2, "disagree": 0}, "on_each_pair's_order": {"agree": 1, "disagree": 0}, "mean_difference": 0.005, "mean_absolute_difference_as_percent_of_the_mean_size": 16.7, "mean_absolute_difference_in_changes_between_members_as_percent_of_their_mean_size": 16.7}}}, {"quantity": "the shift of the electron barrier at the nearer interface, in eV", "methods_and_checks": ["Plane-wave PAW DFT, with waves that fade out about a cutoff of 510 eV and end at 561, a shifted 2×2×1 k-mesh and 0.2 eV of Gaussian smearing, extrapolated to none. The meta-GGA r²SCAN relaxed all the atoms, and so did the screened hybrid HSE06 for a defect that was put over 3.5 Å into the oxide. The other values, with the meta-GGA LAK's and the GGA PBEsol's, are single points on r²SCAN's structures. Each functional's last run had a search for lower electronic states, and a free spin unless a note says otherwise. A hybrid gives the oxide the widest gap of these, and is the least suited to the metal. Against 10 measured barriers for electrons, in stacks with stoichiometric interfaces, HSE06 was 1.34 eV off on average (42% of their size), mostly too low. That failed our check, as it did no better between like cases than predicting no change. Against 8 measured barriers for electrons, in stacks with oxidised interfaces, HSE06 was 0.80 eV off on average (25% of their size), mostly too low. That failed our check, as it did no better between like cases than predicting no change. A defect's shift of the barrier had the measured sign in 9 of 9 cases in HSE06, as a median over sites, though 7 of those medians were under 0.1 eV. No formation energy or size of a shift was checked. The cell is neutral, so any charge on the defect comes from the electrodes, whose Fermi level sets it. Every value is for this cell's 9.4 × 10¹³ defects per cm², with no correction to a lone defect. Inside the oxide that density favours smaller charges, lowers a positive defect's levels and raises a negative one's. No value has vibrations or temperature."], "members": [{"member": "3.8 Å inside the electrode from interface 1", "note": "It's only metastable here: a relaxation in which the atom left this region gave a lower formation energy, of about 0.21 eV in r²SCAN. With a free spin HSE06 makes a false magnet of this electrode (0.34 μB on its average atom), so its values here have no spin. With a free spin LAK makes a false magnet of this electrode (0.29 μB on its average atom), so its values here have no spin.", "HSE06": 0.02, "LAK": 0.02, "r²SCAN": 0.02, "PBEsol": 0.02}, {"member": "1.7 Å from the electrode's outer plane at interface 1", "note": "With a free spin HSE06 makes a false magnet of this electrode (0.34 μB on its average atom), so its values here have no spin. With a free spin LAK makes a false magnet of this electrode (0.29 μB on its average atom), so its values here have no spin.", "HSE06": -0.05, "LAK": -0.04, "r²SCAN": -0.04, "PBEsol": -0.04}], "agreement": {"margin": 0.02, "all methods": {"on_each_member's_sign": {"agree": 1, "disagree": 0, "too_close_to_tell": 1}, "on_each_pair's_order": {"agree": 1, "disagree": 0}}, "LAK against HSE06": {"on_each_member's_sign": {"agree": 1, "disagree": 0, "too_close_to_tell": 1}, "on_each_pair's_order": {"agree": 1, "disagree": 0}, "mean_difference": 0.005, "mean_absolute_difference_as_percent_of_the_mean_size": 14.3, "mean_absolute_difference_in_changes_between_members_as_percent_of_their_mean_size": 14.3}, "r²SCAN against HSE06": {"on_each_member's_sign": {"agree": 1, "disagree": 0, "too_close_to_tell": 1}, "on_each_pair's_order": {"agree": 1, "disagree": 0}, "mean_difference": 0.005, "mean_absolute_difference_as_percent_of_the_mean_size": 14.3, "mean_absolute_difference_in_changes_between_members_as_percent_of_their_mean_size": 14.3}, "PBEsol against HSE06": {"on_each_member's_sign": {"agree": 1, "disagree": 0, "too_close_to_tell": 1}, "on_each_pair's_order": {"agree": 1, "disagree": 0}, "mean_difference": 0.005, "mean_absolute_difference_as_percent_of_the_mean_size": 14.3, "mean_absolute_difference_in_changes_between_members_as_percent_of_their_mean_size": 14.3}}}]}